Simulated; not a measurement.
{"material": "amorphous Al₀.₆Ga₀.₄O₀.₉₁N₀.₃₉ on GaN", "family": "amorphous insulators on GaN and silicon carbide", "design": {"channel": "GaN", "host": "Al", "guest": "Ga", "share": 0.4, "nitrogen": 0.3}, "what": "one periodic stack of amorphous Al₀.₆Ga₀.₄O₀.₉₁N₀.₃₉ and GaN(0001), with two interfaces", "formula": "Al36Ga144H18N146O60", "method": "Quenched from the melt with the learned potential PET-MAD, and partly relaxed in r²SCAN with the channel's inner planes held. The barriers use this stack's line-up, HSE06 edges for the channel, and dielectric-dependent PBE0 edges for the vibrating glass. The channel is two mirrored halves, whose backs are capped with hydrogen and face each other across a gap.", "check_against_measurements": {"summary": "Barriers for holes were compared with 18 photoemission values from three groups, mostly of simple oxides on GaN. A change of insulator within one group's values was 0.63 eV off, against 1.03 eV for predicting no change, but among the metal oxides alone it was hardly better than predicting no change. Barriers for electrons failed the same check (1.6 eV off, no better than no change), and oxynitrides, the interface's own dipole and the other properties are unchecked.", "properties": {"barrier for holes": {"bar": "missed, with an error in a change of 0.63 eV, where 0.5 was allowed and predicting no change gives 1.03", "least_change_taken_as_resolved": "0.65 eV"}}, "failed": {"barrier for electrons": "an error in a change of 1.63 eV, against a bar of 0.50 and 1.60 for predicting no change"}}, "known_limit": "Against 12 measured cases on GaN and SiC, ten of this method's conduction edges were within about 0.8 eV, as often high as low. MgO's was about 3 eV too low, and that of an oxide of Al and Ti 1.5 eV too high. So a change in the barrier for electrons between insulators was no better than predicting none.", "caveats": ["By our own rule, a cell is partly crystallised if its cations' strongest Bragg peak is over half a perfect crystal's. Glassy ones have 0.15 to 0.4 of it, and some lie between.", "The hybrid's gaps of these glasses can miss those of real films by about 2 eV either way. Silica's is 9.9 eV against a measured 8.9 (Afanas'ev and Stesmans, 2000), and MgO's barriers on GaN are 2.3 eV for holes and 0.1 for electrons, against a measured 1.2 and 2.8 (Supardan and colleagues, 2019)."], "against_photoemission": "This very pair wasn't compared. In the check's Al₂O₃ on GaN, the insulator's conduction edge over the channel's valence edge is 0.13 eV above the median of 3 series of measurements (whose values span 0.8 eV), and the barrier for holes is within 0.1 eV of the median of 2 series of measurements (whose values span 0.8 eV). In the check's Al₀.₆₄Ti₀.₃₆O₁.₆₈ on GaN, the insulator's conduction edge over the channel's valence edge is 1.55 eV above one group's measured value, and the barrier for holes is 0.66 eV above one group's measured value. Nitrogen moves the valence edge, and this design may miss by another amount.", "quench_ps": 13.8, "partly_crystallised": false, "strongest_bragg_peak_of_the_cations": 0.324, "barriers_ev": {"electrons": 0.951, "holes": 0.251}, "r2scan_gap_at_one_k_point_ev": 1.465, "largest_force_left_ev_angstrom": 0.051, "structure_from_learned_potential": {"lattice_angstrom": [[9.567, 5.524, 0.0], [-9.567, 5.524, 0.0], [0.0, 0.0, 47.814]], "sites_fractional": [["Ga", 0.0005, 0.5001, 0.5862], ["Ga", 0.1668, 0.8364, 0.587], ["Ga", 0.9973, 0.001, 0.5856], ["Ga", 0.1693, 0.3341, 0.5836], ["Ga", 0.3352, 0.6699, 0.5858], ["Ga", 0.3309, 0.1659, 0.5859], ["Ga", 0.5021, 0.5015, 0.5853], ["Ga", 0.6668, 0.8365, 0.587], ["Ga", 0.4998, 0.0017, 0.5892], ["Ga", 0.6626, 0.3289, 0.5877], ["Ga", 0.8342, 0.669, 0.5854], ["Ga", 0.8302, 0.1673, 0.5883], ["N", 0.1657, 0.6681, 0.5735], ["N", 0.3344, 0.9997, 0.5734], ["N", 0.165, 0.165, 0.5719], ["N", 0.3356, 0.5038, 0.5722], ["N", 0.5009, 0.8373, 0.5735], ["N", 0.5003, 0.333, 0.5729], ["N", 0.6683, 0.6703, 0.5728], ["N", 0.8313, 0.0028, 0.5731], ["N", 0.6648, 0.1661, 0.5739], ["N", 0.8306, 0.4979, 0.5748], ["N", 0.0006, 0.8345, 0.5728], ["N", 0.9985, 0.3325, 0.5736], ["Ga", 0.1667, 0.6672, 0.5325], ["Ga", 0.3341, 0.9997, 0.5327], ["Ga", 0.1666, 0.1659, 0.5317], ["Ga", 0.3341, 0.501, 0.5318], ["Ga", 0.5006, 0.8346, 0.5327], ["Ga", 0.5002, 0.333, 0.5323], ["Ga", 0.6669, 0.6677, 0.5322], ["Ga", 0.8329, 0.0005, 0.5325], ["Ga", 0.6661, 0.166, 0.533], ["Ga", 0.8324, 0.4992, 0.5328], ["Ga", 0.0007, 0.8338, 0.5322], ["Ga", 0.999, 0.3325, 0.5325], ["N", 0.0, 0.5, 0.5191], ["N", 0.1667, 0.8333, 0.5191], ["N", 0.0, 0.0, 0.5191], ["N", 0.1667, 0.3333, 0.5191], ["N", 0.3333, 0.6667, 0.5191], ["N", 0.3333, 0.1667, 0.5191], ["N", 0.5, 0.5, 0.5191], ["N", 0.6667, 0.8333, 0.5191], ["N", 0.5, 0.0, 0.5191], ["N", 0.6667, 0.3333, 0.5191], ["N", 0.8333, 0.6667, 0.5191], ["N", 0.8333, 0.1667, 0.5191], ["Ga", 0.0, 0.5, 0.4782], ["Ga", 0.1667, 0.8333, 0.4782], ["Ga", 0.0, 0.0, 0.4782], ["Ga", 0.1667, 0.3333, 0.4782], ["Ga", 0.3333, 0.6667, 0.4782], ["Ga", 0.3333, 0.1667, 0.4782], ["Ga", 0.5, 0.5, 0.4782], ["Ga", 0.6667, 0.8333, 0.4782], ["Ga", 0.5, 0.0, 0.4782], ["Ga", 0.6667, 0.3333, 0.4782], ["Ga", 0.8333, 0.6667, 0.4782], ["Ga", 0.8333, 0.1667, 0.4782], ["N", 0.1667, 0.6667, 0.4648], ["N", 0.3333, 1.0, 0.4648], ["N", 0.1667, 0.1667, 0.4648], ["N", 0.3333, 0.5, 0.4648], ["N", 0.5, 0.8333, 0.4648], ["N", 0.5, 0.3333, 0.4648], ["N", 0.6667, 0.6667, 0.4648], ["N", 0.8333, 1.0, 0.4648], ["N", 0.6667, 0.1667, 0.4648], ["N", 0.8333, 0.5, 0.4648], ["N", 0.0, 0.8333, 0.4648], ["N", 1.0, 0.3333, 0.4648], ["Ga", 0.1667, 0.6667, 0.4239], ["Ga", 0.3333, 1.0, 0.4239], ["Ga", 0.1667, 0.1667, 0.4239], ["Ga", 0.3333, 0.5, 0.4239], ["Ga", 0.5, 0.8333, 0.4239], ["Ga", 0.5, 0.3333, 0.4239], ["Ga", 0.6667, 0.6667, 0.4239], ["Ga", 0.8333, 1.0, 0.4239], ["Ga", 0.6667, 0.1667, 0.4239], ["Ga", 0.8333, 0.5, 0.4239], ["Ga", 0.0, 0.8333, 0.4239], ["Ga", 1.0, 0.3333, 0.4239], ["N", 0.0, 0.5, 0.4105], ["N", 0.1667, 0.8333, 0.4105], ["N", 0.0, 0.0, 0.4105], ["N", 0.1667, 0.3333, 0.4105], ["N", 0.3333, 0.6667, 0.4105], ["N", 0.3333, 0.1667, 0.4105], ["N", 0.5, 0.5, 0.4105], ["N", 0.6667, 0.8333, 0.4105], ["N", 0.5, 0.0, 0.4105], ["N", 0.6667, 0.3333, 0.4105], ["N", 0.8333, 0.6667, 0.4105], ["N", 0.8333, 0.1667, 0.4105], ["Ga", 0.0, 0.5, 0.3695], ["Ga", 0.1667, 0.8333, 0.3695], ["Ga", 0.0, 0.0, 0.3695], ["Ga", 0.1667, 0.3333, 0.3695], ["Ga", 0.3333, 0.6667, 0.3695], ["Ga", 0.3333, 0.1667, 0.3695], ["Ga", 0.5, 0.5, 0.3695], ["Ga", 0.6667, 0.8333, 0.3695], ["Ga", 0.5, 0.0, 0.3695], ["Ga", 0.6667, 0.3333, 0.3695], ["Ga", 0.8333, 0.6667, 0.3695], ["Ga", 0.8333, 0.1667, 0.3695], ["N", 0.1667, 0.6667, 0.3561], ["N", 0.3333, 1.0, 0.3561], ["N", 0.1667, 0.1667, 0.3561], ["N", 0.3333, 0.5, 0.3561], ["N", 0.5, 0.8333, 0.3561], ["N", 0.5, 0.3333, 0.3561], ["N", 0.6667, 0.6667, 0.3561], ["N", 0.8333, 1.0, 0.3561], ["N", 0.6667, 0.1667, 0.3561], ["N", 0.8333, 0.5, 0.3561], ["N", 0.0, 0.8333, 0.3561], ["N", 1.0, 0.3333, 0.3561], ["H", 0.3333, 1.0, 0.3348], ["H", 0.1667, 0.1667, 0.3348], ["H", 0.3333, 0.5, 0.3348], ["H", 0.5, 0.8333, 0.3348], ["H", 0.6667, 0.6667, 0.3348], ["H", 0.6667, 0.1667, 0.3348], ["H", 0.8333, 0.5, 0.3348], ["H", 0.0, 0.8333, 0.3348], ["H", 1.0, 0.3333, 0.3348], ["Ga", 0.0059, 0.4949, 0.001], ["Ga", 0.1759, 0.8364, 0.0042], ["Ga", 0.0055, 0.0017, 0.0011], ["Ga", 0.1686, 0.3297, 0.0001], ["Ga", 0.3382, 0.677, 0.9979], ["Ga", 0.3359, 0.1622, 0.0005], ["Ga", 0.5008, 0.5018, 0.0006], ["Ga", 0.6671, 0.8325, 0.0003], ["Ga", 0.5062, 0.0014, 0.9992], ["Ga", 0.6799, 0.3419, 0.999], ["Ga", 0.8382, 0.6675, 0.9977], ["Ga", 0.8373, 0.164, 0.9988], ["N", 0.1669, 0.6649, 0.0138], ["N", 0.3423, 0.9993, 0.0145], ["N", 0.1713, 0.168, 0.0148], ["N", 0.332, 0.5031, 0.012], ["N", 0.5043, 0.8362, 0.014], ["N", 0.5058, 0.334, 0.0116], ["N", 0.6706, 0.6667, 0.0136], ["N", 0.8358, 0.9989, 0.0138], ["N", 0.6724, 0.1704, 0.0125], ["N", 0.8434, 0.5045, 0.0134], ["N", 0.0059, 0.8341, 0.0128], ["N", 0.0019, 0.3287, 0.0137], ["Ga", 0.1669, 0.6655, 0.0548], ["Ga", 0.3356, 0.0006, 0.0551], ["Ga", 0.167, 0.1671, 0.0548], ["Ga", 0.3329, 0.5007, 0.0536], ["Ga", 0.5006, 0.8337, 0.0542], ["Ga", 0.5013, 0.3336, 0.0536], ["Ga", 0.6676, 0.6672, 0.054], ["Ga", 0.8331, 1.0, 0.0543], ["Ga", 0.6677, 0.1672, 0.0536], ["Ga", 0.8346, 0.5009, 0.0541], ["Ga", 0.9995, 0.8329, 0.0543], ["Ga", 0.9998, 0.3319, 0.0544], ["N", 0.0, 0.5, 0.0677], ["N", 0.1667, 0.8333, 0.0677], ["N", 0.0, 0.0, 0.0677], ["N", 0.1667, 0.3333, 0.0677], ["N", 0.3333, 0.6667, 0.0677], ["N", 0.3333, 0.1667, 0.0677], ["N", 0.5, 0.5, 0.0677], ["N", 0.6667, 0.8333, 0.0677], ["N", 0.5, 0.0, 0.0677], ["N", 0.6667, 0.3333, 0.0677], ["N", 0.8333, 0.6667, 0.0677], ["N", 0.8333, 0.1667, 0.0677], ["Ga", 0.0, 0.5, 0.1086], ["Ga", 0.1667, 0.8333, 0.1086], ["Ga", 0.0, 0.0, 0.1086], ["Ga", 0.1667, 0.3333, 0.1086], ["Ga", 0.3333, 0.6667, 0.1086], ["Ga", 0.3333, 0.1667, 0.1086], ["Ga", 0.5, 0.5, 0.1086], ["Ga", 0.6667, 0.8333, 0.1086], ["Ga", 0.5, 0.0, 0.1086], ["Ga", 0.6667, 0.3333, 0.1086], ["Ga", 0.8333, 0.6667, 0.1086], ["Ga", 0.8333, 0.1667, 0.1086], ["N", 0.1667, 0.6667, 0.122], ["N", 0.3333, 1.0, 0.122], ["N", 0.1667, 0.1667, 0.122], ["N", 0.3333, 0.5, 0.122], ["N", 0.5, 0.8333, 0.122], ["N", 0.5, 0.3333, 0.122], ["N", 0.6667, 0.6667, 0.122], ["N", 0.8333, 1.0, 0.122], ["N", 0.6667, 0.1667, 0.122], ["N", 0.8333, 0.5, 0.122], ["N", 0.0, 0.8333, 0.122], ["N", 1.0, 0.3333, 0.122], ["Ga", 0.1667, 0.6667, 0.163], ["Ga", 0.3333, 1.0, 0.163], ["Ga", 0.1667, 0.1667, 0.163], ["Ga", 0.3333, 0.5, 0.163], ["Ga", 0.5, 0.8333, 0.163], ["Ga", 0.5, 0.3333, 0.163], ["Ga", 0.6667, 0.6667, 0.163], ["Ga", 0.8333, 1.0, 0.163], ["Ga", 0.6667, 0.1667, 0.163], ["Ga", 0.8333, 0.5, 0.163], ["Ga", 0.0, 0.8333, 0.163], ["Ga", 1.0, 0.3333, 0.163], ["N", 0.0, 0.5, 0.1763], ["N", 0.1667, 0.8333, 0.1763], ["N", 0.0, 0.0, 0.1763], ["N", 0.1667, 0.3333, 0.1763], ["N", 0.3333, 0.6667, 0.1763], ["N", 0.3333, 0.1667, 0.1763], ["N", 0.5, 0.5, 0.1763], ["N", 0.6667, 0.8333, 0.1763], ["N", 0.5, 0.0, 0.1763], ["N", 0.6667, 0.3333, 0.1763], ["N", 0.8333, 0.6667, 0.1763], ["N", 0.8333, 0.1667, 0.1763], ["Ga", 0.0, 0.5, 0.2173], ["Ga", 0.1667, 0.8333, 0.2173], ["Ga", 0.0, 0.0, 0.2173], ["Ga", 0.1667, 0.3333, 0.2173], ["Ga", 0.3333, 0.6667, 0.2173], ["Ga", 0.3333, 0.1667, 0.2173], ["Ga", 0.5, 0.5, 0.2173], ["Ga", 0.6667, 0.8333, 0.2173], ["Ga", 0.5, 0.0, 0.2173], ["Ga", 0.6667, 0.3333, 0.2173], ["Ga", 0.8333, 0.6667, 0.2173], ["Ga", 0.8333, 0.1667, 0.2173], ["N", 0.1667, 0.6667, 0.2307], ["N", 0.3333, 1.0, 0.2307], ["N", 0.1667, 0.1667, 0.2307], ["N", 0.3333, 0.5, 0.2307], ["N", 0.5, 0.8333, 0.2307], ["N", 0.5, 0.3333, 0.2307], ["N", 0.6667, 0.6667, 0.2307], ["N", 0.8333, 1.0, 0.2307], ["N", 0.6667, 0.1667, 0.2307], ["N", 0.8333, 0.5, 0.2307], ["N", 0.0, 0.8333, 0.2307], ["N", 1.0, 0.3333, 0.2307], ["H", 0.3333, 1.0, 0.252], ["H", 0.1667, 0.1667, 0.252], ["H", 0.3333, 0.5, 0.252], ["H", 0.5, 0.8333, 0.252], ["H", 0.6667, 0.6667, 0.252], ["H", 0.6667, 0.1667, 0.252], ["H", 0.8333, 0.5, 0.252], ["H", 0.0, 0.8333, 0.252], ["H", 1.0, 0.3333, 0.252], ["O", 0.9126, 0.7406, 0.8918], ["O", 0.8128, 0.3265, 0.6698], ["O", 0.6693, 0.6576, 0.6741], ["O", 0.6118, 0.0764, 0.6834], ["O", 0.1412, 0.8403, 0.863], ["N", 0.6704, 0.8384, 0.6279], ["Al", 0.1059, 0.824, 0.8224], ["Al", 0.5801, 0.3976, 0.7035], ["Al", 0.3964, 0.7692, 0.8711], ["O", 0.5051, 0.5322, 0.9624], ["O", 0.9416, 0.8198, 0.8195], ["O", 0.8296, 0.6084, 0.7781], ["N", 0.1608, 0.8377, 0.6281], ["Al", 0.3768, 0.4608, 0.7372], ["N", 0.3466, 0.3249, 0.8159], ["Ga", 0.8383, 0.3419, 0.8899], ["O", 0.0147, 0.5021, 0.6255], ["Al", 0.6717, 0.6725, 0.9491], ["O", 0.771, 0.4612, 0.9086], ["Al", 0.0446, 0.6786, 0.886], ["O", 0.6299, 0.2985, 0.6276], ["N", 0.8447, 0.1594, 0.9574], ["Al", 0.9897, 0.9923, 0.6977], ["O", 0.3318, 0.0425, 0.6769], ["O", 0.1444, 0.2883, 0.9608], ["Al", 0.8121, 0.9322, 0.7451], ["N", 0.2298, 0.3336, 0.876], ["O", 0.0411, 0.4734, 0.9615], ["Ga", 0.6676, 0.8073, 0.8926], ["O", 0.0704, 0.6494, 0.8178], ["Ga", 0.8698, 0.4025, 0.7058], ["O", 0.438, 0.9515, 0.8625], ["N", 0.5138, 0.5034, 0.6253], ["O", 0.6521, 0.9259, 0.7304], ["Ga", 0.1781, 0.9228, 0.7477], ["N", 0.2044, 0.6366, 0.8746], ["Al", 0.9957, 0.8407, 0.6396], ["O", 0.9293, 0.51, 0.8669], ["Al", 0.2972, 0.1776, 0.696], ["O", 0.2851, 0.5387, 0.9256], ["Ga", 0.3441, 0.5027, 0.6374], ["N", 0.0718, 0.501, 0.7185], ["Al", 0.3079, 0.9983, 0.8586], ["Ga", 0.8706, 0.7019, 0.7043], ["Al", 0.1651, 0.7072, 0.7117], ["O", 0.9532, 0.4581, 0.7769], ["Ga", 0.1411, 0.3055, 0.8059], ["O", 0.2017, 0.3358, 0.6217], ["O", 0.1882, 0.6662, 0.677], ["Ga", 0.0248, 0.3822, 0.7512], ["Ga", 0.7566, 0.322, 0.7726], ["Al", 0.3288, 0.0056, 0.6412], ["N", 0.3358, 0.668, 0.6264], ["Ga", 0.4496, 0.0485, 0.7055], ["N", 0.9921, 0.0018, 0.6257], ["N", 0.8216, 0.1679, 0.6287], ["N", 0.1462, 0.3282, 0.7663], ["Al", 0.257, 0.2053, 0.8965], ["O", 0.4445, 0.4087, 0.7638], ["Ga", 0.7142, 0.5739, 0.891], ["Al", 0.1427, 0.1771, 0.7446], ["Al", 0.4168, 0.4861, 0.9299], ["O", 0.5343, 0.5169, 0.7167], ["N", 0.3284, 0.7442, 0.962], ["Al", 0.9932, 0.6297, 0.7831], ["O", 0.6224, 0.6088, 0.808], ["O", 0.3492, 0.1653, 0.8715], ["Al", 0.8599, 0.5336, 0.9409], ["O", 0.9631, 0.0871, 0.7321], ["Ga", 0.0089, 0.2228, 0.8709], ["Al", 0.0103, 0.3102, 0.9443], ["Al", 0.4645, 0.8078, 0.7258], ["N", 0.5333, 0.8625, 0.902], ["Al", 0.4895, 0.3287, 0.6383], ["Al", 0.1733, 0.1434, 0.9487], ["Ga", 0.1949, 0.4735, 0.8913], ["O", 0.7712, 0.503, 0.7046], ["N", 0.4942, 0.9998, 0.6307], ["N", 0.8212, 0.6543, 0.9589], ["Al", 0.9166, 0.9483, 0.8373], ["O", 0.0039, 0.0448, 0.8679], ["O", 0.5305, 0.8054, 0.6851], ["Al", 0.4391, 0.2429, 0.7571], ["Ga", 0.1611, 0.1636, 0.6385], ["Al", 0.7975, 0.7291, 0.7939], ["Al", 0.9715, 0.9255, 0.8967], ["Al", 0.5965, 0.6626, 0.8423], ["Ga", 0.1706, 0.6739, 0.6392], ["O", 0.0521, 0.103, 0.8142], ["Al", 0.1839, 0.6154, 0.9417], ["O", 0.2801, 0.0983, 0.966], ["O", 0.7504, 0.1857, 0.7949], ["N", 0.0036, 0.3315, 0.9048], ["O", 0.8372, 0.6967, 0.6246], ["O", 0.7908, 0.8644, 0.7777], ["Ga", 0.2341, 0.1272, 0.805], ["O", 0.1395, 0.1336, 0.6758], ["Ga", 0.3843, 0.3576, 0.854], ["N", 0.7916, 0.172, 0.8636], ["O", 0.5377, 0.0242, 0.9602], ["O", 0.9718, 0.836, 0.6756], ["N", 0.3292, 0.164, 0.6257], ["Ga", 0.837, 0.2274, 0.827], ["O", 0.4657, 0.325, 0.6742], ["O", 0.6688, 0.1898, 0.9085], ["Al", 0.6856, 0.9733, 0.6941], ["O", 0.0783, 0.353, 0.6652], ["O", 0.3974, 0.6289, 0.7281], ["Ga", 0.5013, 0.8331, 0.6413], ["N", 0.4808, 0.2203, 0.7213], ["O", 0.5772, 0.5008, 0.8595], ["O", 0.1193, 0.8095, 0.7792], ["N", 0.0372, 0.3445, 0.8335], ["Ga", 0.6905, 0.1838, 0.9464], ["O", 0.355, 0.5241, 0.6759], ["O", 0.8155, 0.2889, 0.7374], ["O", 0.0386, 0.7425, 0.7242], ["O", 0.8408, 0.009, 0.6774], ["Ga", 0.1806, 0.486, 0.6895], ["O", 0.1274, 0.0568, 0.9142], ["Ga", 0.0785, 0.5307, 0.8439], ["Al", 0.6646, 0.1711, 0.6483], ["O", 0.2651, 0.3018, 0.719], ["O", 0.834, 0.9342, 0.9137], ["Al", 0.8345, 0.9876, 0.9487], ["O", 0.0495, 0.6338, 0.9233], ["N", 0.6008, 0.625, 0.9122], ["N", 0.3376, 0.8691, 0.7251], ["O", 0.7415, 0.3607, 0.961], ["O", 0.2593, 0.9949, 0.823], ["Ga", 0.5046, 0.849, 0.9437], ["Al", 0.6735, 0.6712, 0.6385], ["Al", 0.5206, 0.4324, 0.7965], ["N", 0.7438, 0.8253, 0.855], ["N", 0.2544, 0.1121, 0.7664], ["N", 0.666, 0.835, 0.9601], ["O", 0.45, 0.6736, 0.8506], ["Al", 0.8356, 0.0087, 0.6399], ["O", 0.3371, 0.3032, 0.9263], ["O", 0.995, 0.0125, 0.9625], ["Ga", 0.6177, 0.0438, 0.883], ["Al", 0.5207, 0.6315, 0.6927], ["Al", 0.9443, 0.3416, 0.6462], ["O", 0.1517, 0.0295, 0.7188], ["O", 0.8427, 0.8375, 0.719], ["O", 0.5863, 0.3149, 0.7823]]}, "structure_after_r2scan": {"lattice_angstrom": [[9.567, 5.524, 0.0], [-9.567, 5.524, 0.0], [0.0, 0.0, 47.814]], "sites_fractional": [["Ga", 0.9983, 0.4986, 0.5865], ["Ga", 0.1647, 0.8352, 0.5871], ["Ga", 0.9948, 0.0001, 0.5857], ["Ga", 0.1675, 0.3332, 0.5837], ["Ga", 0.3331, 0.669, 0.586], ["Ga", 0.3284, 0.1644, 0.5861], ["Ga", 0.4998, 0.5003, 0.5853], ["Ga", 0.6644, 0.8355, 0.5871], ["Ga", 0.4978, 0.0008, 0.5895], ["Ga", 0.6601, 0.3277, 0.588], ["Ga", 0.832, 0.668, 0.5854], ["Ga", 0.8279, 0.1664, 0.5885], ["N", 0.1636, 0.6669, 0.5736], ["N", 0.3326, 0.9987, 0.5735], ["N", 0.163, 0.1642, 0.5719], ["N", 0.3337, 0.503, 0.5722], ["N", 0.4989, 0.8366, 0.5736], ["N", 0.4983, 0.3319, 0.573], ["N", 0.6663, 0.6694, 0.5728], ["N", 0.829, 0.002, 0.5731], ["N", 0.6627, 0.1655, 0.574], ["N", 0.8286, 0.4968, 0.5749], ["N", 0.9988, 0.8337, 0.5728], ["N", 0.9969, 0.3316, 0.5737], ["Ga", 0.1664, 0.6671, 0.5326], ["Ga", 0.334, 0.9997, 0.5328], ["Ga", 0.1664, 0.1659, 0.5318], ["Ga", 0.3339, 0.5009, 0.5319], ["Ga", 0.5003, 0.8347, 0.5328], ["Ga", 0.5001, 0.3329, 0.5324], ["Ga", 0.6666, 0.6677, 0.5322], ["Ga", 0.8325, 0.0005, 0.5326], ["Ga", 0.6657, 0.1659, 0.5331], ["Ga", 0.8321, 0.499, 0.5329], ["Ga", 0.0005, 0.8338, 0.5322], ["Ga", 0.9987, 0.3324, 0.5326], ["N", 0.0, 0.5, 0.5191], ["N", 0.1667, 0.8333, 0.5191], ["N", 0.0, 0.0, 0.5191], ["N", 0.1667, 0.3333, 0.5191], ["N", 0.3333, 0.6667, 0.5191], ["N", 0.3333, 0.1667, 0.5191], ["N", 0.5, 0.5, 0.5191], ["N", 0.6667, 0.8333, 0.5191], ["N", 0.5, 0.0, 0.5191], ["N", 0.6667, 0.3333, 0.5191], ["N", 0.8333, 0.6667, 0.5191], ["N", 0.8333, 0.1667, 0.5191], ["Ga", 0.0, 0.5, 0.4782], ["Ga", 0.1667, 0.8333, 0.4782], ["Ga", 0.0, 0.0, 0.4782], ["Ga", 0.1667, 0.3333, 0.4782], ["Ga", 0.3333, 0.6667, 0.4782], ["Ga", 0.3333, 0.1667, 0.4782], ["Ga", 0.5, 0.5, 0.4782], ["Ga", 0.6667, 0.8333, 0.4782], ["Ga", 0.5, 0.0, 0.4782], ["Ga", 0.6667, 0.3333, 0.4782], ["Ga", 0.8333, 0.6667, 0.4782], ["Ga", 0.8333, 0.1667, 0.4782], ["N", 0.1667, 0.6667, 0.4648], ["N", 0.3333, 1.0, 0.4648], ["N", 0.1667, 0.1667, 0.4648], ["N", 0.3333, 0.5, 0.4648], ["N", 0.5, 0.8333, 0.4648], ["N", 0.5, 0.3333, 0.4648], ["N", 0.6667, 0.6667, 0.4648], ["N", 0.8333, 1.0, 0.4648], ["N", 0.6667, 0.1667, 0.4648], ["N", 0.8333, 0.5, 0.4648], ["N", 0.0, 0.8333, 0.4648], ["N", 1.0, 0.3333, 0.4648], ["Ga", 0.1667, 0.6667, 0.4239], ["Ga", 0.3333, 1.0, 0.4239], ["Ga", 0.1667, 0.1667, 0.4239], ["Ga", 0.3333, 0.5, 0.4239], ["Ga", 0.5, 0.8333, 0.4239], ["Ga", 0.5, 0.3333, 0.4239], ["Ga", 0.6667, 0.6667, 0.4239], ["Ga", 0.8333, 1.0, 0.4239], ["Ga", 0.6667, 0.1667, 0.4239], ["Ga", 0.8333, 0.5, 0.4239], ["Ga", 0.0, 0.8333, 0.4239], ["Ga", 1.0, 0.3333, 0.4239], ["N", 0.0, 0.5, 0.4105], ["N", 0.1667, 0.8333, 0.4105], ["N", 0.0, 0.0, 0.4105], ["N", 0.1667, 0.3333, 0.4105], ["N", 0.3333, 0.6667, 0.4105], ["N", 0.3333, 0.1667, 0.4105], ["N", 0.5, 0.5, 0.4105], ["N", 0.6667, 0.8333, 0.4105], ["N", 0.5, 0.0, 0.4105], ["N", 0.6667, 0.3333, 0.4105], ["N", 0.8333, 0.6667, 0.4105], ["N", 0.8333, 0.1667, 0.4105], ["Ga", 0.0, 0.5, 0.3695], ["Ga", 0.1667, 0.8333, 0.3695], ["Ga", 0.0, 0.0, 0.3695], ["Ga", 0.1667, 0.3333, 0.3695], ["Ga", 0.3333, 0.6667, 0.3695], ["Ga", 0.3333, 0.1667, 0.3695], ["Ga", 0.5, 0.5, 0.3695], ["Ga", 0.6667, 0.8333, 0.3695], ["Ga", 0.5, 0.0, 0.3695], ["Ga", 0.6667, 0.3333, 0.3695], ["Ga", 0.8333, 0.6667, 0.3695], ["Ga", 0.8333, 0.1667, 0.3695], ["N", 0.1667, 0.6667, 0.3561], ["N", 0.3333, 1.0, 0.3561], ["N", 0.1667, 0.1667, 0.3561], ["N", 0.3333, 0.5, 0.3561], ["N", 0.5, 0.8333, 0.3561], ["N", 0.5, 0.3333, 0.3561], ["N", 0.6667, 0.6667, 0.3561], ["N", 0.8333, 1.0, 0.3561], ["N", 0.6667, 0.1667, 0.3561], ["N", 0.8333, 0.5, 0.3561], ["N", 0.0, 0.8333, 0.3561], ["N", 1.0, 0.3333, 0.3561], ["H", 0.3333, 1.0, 0.3348], ["H", 0.1667, 0.1667, 0.3348], ["H", 0.3333, 0.5, 0.3348], ["H", 0.5, 0.8333, 0.3348], ["H", 0.6667, 0.6667, 0.3348], ["H", 0.6667, 0.1667, 0.3348], ["H", 0.8333, 0.5, 0.3348], ["H", 0.0, 0.8333, 0.3348], ["H", 1.0, 0.3333, 0.3348], ["Ga", 0.0046, 0.4942, 0.0012], ["Ga", 0.1762, 0.837, 0.0027], ["Ga", 0.0029, 0.0, 0.0013], ["Ga", 0.1659, 0.3284, 0.0003], ["Ga", 0.335, 0.6766, 0.9981], ["Ga", 0.3329, 0.1601, 0.0008], ["Ga", 0.4983, 0.501, 0.0008], ["Ga", 0.664, 0.8313, 0.0006], ["Ga", 0.5047, 0.0014, 0.9996], ["Ga", 0.6785, 0.3414, 0.999], ["Ga", 0.8354, 0.6664, 0.9979], ["Ga", 0.8351, 0.1629, 0.9991], ["N", 0.1649, 0.665, 0.014], ["N", 0.3411, 0.9988, 0.0148], ["N", 0.169, 0.167, 0.0149], ["N", 0.3297, 0.5022, 0.0122], ["N", 0.5016, 0.8354, 0.0142], ["N", 0.5037, 0.333, 0.0115], ["N", 0.6681, 0.6658, 0.0139], ["N", 0.8336, 0.9977, 0.0139], ["N", 0.6712, 0.1704, 0.0127], ["N", 0.8418, 0.5037, 0.0135], ["N", 0.0052, 0.8332, 0.0126], ["N", 0.9999, 0.3274, 0.014], ["Ga", 0.1666, 0.666, 0.0546], ["Ga", 0.335, 0.0, 0.0551], ["Ga", 0.1667, 0.167, 0.0548], ["Ga", 0.3323, 0.5007, 0.0536], ["Ga", 0.5001, 0.8336, 0.0543], ["Ga", 0.501, 0.3334, 0.0535], ["Ga", 0.6673, 0.6672, 0.0541], ["Ga", 0.8329, 0.9999, 0.0543], ["Ga", 0.6675, 0.1672, 0.0537], ["Ga", 0.8345, 0.501, 0.054], ["Ga", 0.9999, 0.8327, 0.054], ["Ga", 0.9996, 0.3318, 0.0545], ["N", 0.0, 0.5, 0.0677], ["N", 0.1667, 0.8333, 0.0677], ["N", 0.0, 0.0, 0.0677], ["N", 0.1667, 0.3333, 0.0677], ["N", 0.3333, 0.6667, 0.0677], ["N", 0.3333, 0.1667, 0.0677], ["N", 0.5, 0.5, 0.0677], ["N", 0.6667, 0.8333, 0.0677], ["N", 0.5, 0.0, 0.0677], ["N", 0.6667, 0.3333, 0.0677], ["N", 0.8333, 0.6667, 0.0677], ["N", 0.8333, 0.1667, 0.0677], ["Ga", 0.0, 0.5, 0.1086], ["Ga", 0.1667, 0.8333, 0.1086], ["Ga", 0.0, 0.0, 0.1086], ["Ga", 0.1667, 0.3333, 0.1086], ["Ga", 0.3333, 0.6667, 0.1086], ["Ga", 0.3333, 0.1667, 0.1086], ["Ga", 0.5, 0.5, 0.1086], ["Ga", 0.6667, 0.8333, 0.1086], ["Ga", 0.5, 0.0, 0.1086], ["Ga", 0.6667, 0.3333, 0.1086], ["Ga", 0.8333, 0.6667, 0.1086], ["Ga", 0.8333, 0.1667, 0.1086], ["N", 0.1667, 0.6667, 0.122], ["N", 0.3333, 1.0, 0.122], ["N", 0.1667, 0.1667, 0.122], ["N", 0.3333, 0.5, 0.122], ["N", 0.5, 0.8333, 0.122], ["N", 0.5, 0.3333, 0.122], ["N", 0.6667, 0.6667, 0.122], ["N", 0.8333, 1.0, 0.122], ["N", 0.6667, 0.1667, 0.122], ["N", 0.8333, 0.5, 0.122], ["N", 0.0, 0.8333, 0.122], ["N", 1.0, 0.3333, 0.122], ["Ga", 0.1667, 0.6667, 0.163], ["Ga", 0.3333, 1.0, 0.163], ["Ga", 0.1667, 0.1667, 0.163], ["Ga", 0.3333, 0.5, 0.163], ["Ga", 0.5, 0.8333, 0.163], ["Ga", 0.5, 0.3333, 0.163], ["Ga", 0.6667, 0.6667, 0.163], ["Ga", 0.8333, 1.0, 0.163], ["Ga", 0.6667, 0.1667, 0.163], ["Ga", 0.8333, 0.5, 0.163], ["Ga", 0.0, 0.8333, 0.163], ["Ga", 1.0, 0.3333, 0.163], ["N", 0.0, 0.5, 0.1763], ["N", 0.1667, 0.8333, 0.1763], ["N", 0.0, 0.0, 0.1763], ["N", 0.1667, 0.3333, 0.1763], ["N", 0.3333, 0.6667, 0.1763], ["N", 0.3333, 0.1667, 0.1763], ["N", 0.5, 0.5, 0.1763], ["N", 0.6667, 0.8333, 0.1763], ["N", 0.5, 0.0, 0.1763], ["N", 0.6667, 0.3333, 0.1763], ["N", 0.8333, 0.6667, 0.1763], ["N", 0.8333, 0.1667, 0.1763], ["Ga", 0.0, 0.5, 0.2173], ["Ga", 0.1667, 0.8333, 0.2173], ["Ga", 0.0, 0.0, 0.2173], ["Ga", 0.1667, 0.3333, 0.2173], ["Ga", 0.3333, 0.6667, 0.2173], ["Ga", 0.3333, 0.1667, 0.2173], ["Ga", 0.5, 0.5, 0.2173], ["Ga", 0.6667, 0.8333, 0.2173], ["Ga", 0.5, 0.0, 0.2173], ["Ga", 0.6667, 0.3333, 0.2173], ["Ga", 0.8333, 0.6667, 0.2173], ["Ga", 0.8333, 0.1667, 0.2173], ["N", 0.1667, 0.6667, 0.2307], ["N", 0.3333, 1.0, 0.2307], ["N", 0.1667, 0.1667, 0.2307], ["N", 0.3333, 0.5, 0.2307], ["N", 0.5, 0.8333, 0.2307], ["N", 0.5, 0.3333, 0.2307], ["N", 0.6667, 0.6667, 0.2307], ["N", 0.8333, 1.0, 0.2307], ["N", 0.6667, 0.1667, 0.2307], ["N", 0.8333, 0.5, 0.2307], ["N", 0.0, 0.8333, 0.2307], ["N", 1.0, 0.3333, 0.2307], ["H", 0.3333, 1.0, 0.252], ["H", 0.1667, 0.1667, 0.252], ["H", 0.3333, 0.5, 0.252], ["H", 0.5, 0.8333, 0.252], ["H", 0.6667, 0.6667, 0.252], ["H", 0.6667, 0.1667, 0.252], ["H", 0.8333, 0.5, 0.252], ["H", 0.0, 0.8333, 0.252], ["H", 1.0, 0.3333, 0.252], ["O", 0.9046, 0.7362, 0.8928], ["O", 0.8068, 0.3224, 0.6704], ["O", 0.6622, 0.6545, 0.6739], ["O", 0.6061, 0.0735, 0.6841], ["O", 0.1342, 0.8403, 0.8651], ["N", 0.6662, 0.8364, 0.628], ["Al", 0.0955, 0.8216, 0.8255], ["Al", 0.571, 0.391, 0.7033], ["Al", 0.3883, 0.7676, 0.8717], ["O", 0.499, 0.5307, 0.9628], ["O", 0.9276, 0.8065, 0.8209], ["O", 0.8229, 0.5778, 0.7826], ["N", 0.157, 0.8356, 0.6281], ["Al", 0.3677, 0.4565, 0.7358], ["N", 0.3266, 0.3172, 0.8164], ["Ga", 0.8318, 0.3384, 0.8904], ["O", 0.0106, 0.4991, 0.6258], ["Al", 0.6647, 0.671, 0.9491], ["O", 0.7606, 0.4578, 0.9085], ["Al", 0.0367, 0.6746, 0.8872], ["O", 0.6251, 0.2961, 0.6277], ["N", 0.8399, 0.157, 0.9579], ["Al", 0.9815, 0.9863, 0.6977], ["O", 0.3255, 0.0383, 0.677], ["O", 0.1383, 0.2818, 0.9615], ["Al", 0.8021, 0.9176, 0.7448], ["N", 0.2215, 0.3296, 0.8775], ["O", 0.044, 0.4704, 0.9628], ["Ga", 0.6597, 0.804, 0.8929], ["O", 0.078, 0.6566, 0.8197], ["Ga", 0.8631, 0.402, 0.7066], ["O", 0.4297, 0.95, 0.8632], ["N", 0.51, 0.5017, 0.6253], ["O", 0.6431, 0.9184, 0.7307], ["Ga", 0.1722, 0.9198, 0.7476], ["N", 0.1977, 0.635, 0.8766], ["Al", 0.9919, 0.8393, 0.6393], ["O", 0.9248, 0.5074, 0.8673], ["Al", 0.2881, 0.1719, 0.6963], ["O", 0.28, 0.5353, 0.9267], ["Ga", 0.3403, 0.5012, 0.6375], ["N", 0.065, 0.4948, 0.7186], ["Al", 0.3011, 0.9983, 0.8592], ["Ga", 0.8617, 0.6956, 0.7028], ["Al", 0.1547, 0.6996, 0.7118], ["O", 0.9738, 0.4652, 0.7794], ["Ga", 0.1242, 0.2961, 0.8061], ["O", 0.1989, 0.3344, 0.6219], ["O", 0.1804, 0.6604, 0.677], ["Ga", 0.0128, 0.3759, 0.7517], ["Ga", 0.7601, 0.3632, 0.7756], ["Al", 0.3246, 0.0034, 0.6414], ["N", 0.332, 0.6663, 0.6265], ["Ga", 0.4411, 0.0439, 0.7059], ["N", 0.988, 0.0004, 0.6256], ["N", 0.8163, 0.1652, 0.6289], ["N", 0.1229, 0.3096, 0.7669], ["Al", 0.2521, 0.2032, 0.8974], ["O", 0.4229, 0.4039, 0.764], ["Ga", 0.7045, 0.571, 0.8908], ["Al", 0.1306, 0.17, 0.7448], ["Al", 0.4111, 0.482, 0.9303], ["O", 0.5263, 0.5112, 0.7164], ["N", 0.3212, 0.7461, 0.9625], ["Al", 0.0026, 0.63, 0.7852], ["O", 0.6102, 0.5994, 0.8084], ["O", 0.3432, 0.1649, 0.872], ["Al", 0.8494, 0.5321, 0.9405], ["O", 0.9513, 0.0746, 0.7319], ["Ga", 0.0022, 0.2196, 0.8712], ["Al", 0.0065, 0.3079, 0.9449], ["Al", 0.4552, 0.8033, 0.7256], ["N", 0.5267, 0.8607, 0.9024], ["Al", 0.4848, 0.3265, 0.6383], ["Al", 0.1661, 0.1373, 0.9491], ["Ga", 0.187, 0.4697, 0.8924], ["O", 0.7611, 0.498, 0.7037], ["N", 0.4904, 0.998, 0.6311], ["N", 0.8118, 0.6507, 0.9594], ["Al", 0.904, 0.9401, 0.8377], ["O", 0.9933, 0.0389, 0.8681], ["O", 0.5235, 0.8021, 0.6851], ["Al", 0.4274, 0.2405, 0.7574], ["Ga", 0.1567, 0.162, 0.6387], ["Al", 0.7874, 0.7084, 0.7948], ["Al", 0.9644, 0.9218, 0.8969], ["Al", 0.5838, 0.657, 0.8424], ["Ga", 0.1665, 0.6714, 0.6394], ["O", 0.0346, 0.0907, 0.8145], ["Al", 0.1782, 0.6126, 0.9422], ["O", 0.2675, 0.0868, 0.967], ["O", 0.7375, 0.2203, 0.7984], ["N", 0.9965, 0.3286, 0.9058], ["O", 0.8332, 0.6954, 0.6244], ["O", 0.7838, 0.8395, 0.7763], ["Ga", 0.2185, 0.1196, 0.8048], ["O", 0.1322, 0.1283, 0.6757], ["Ga", 0.3708, 0.3521, 0.8542], ["N", 0.7855, 0.1693, 0.8644], ["O", 0.5343, 0.0243, 0.9608], ["O", 0.9646, 0.833, 0.675], ["N", 0.3245, 0.1614, 0.6258], ["Ga", 0.8316, 0.2401, 0.8286], ["O", 0.4577, 0.3208, 0.674], ["O", 0.6613, 0.1866, 0.909], ["Al", 0.6793, 0.9691, 0.6945], ["O", 0.0702, 0.3449, 0.6655], ["O", 0.3896, 0.625, 0.7277], ["Ga", 0.4968, 0.8308, 0.6417], ["N", 0.4672, 0.2151, 0.7214], ["O", 0.5631, 0.496, 0.86], ["O", 0.1061, 0.8078, 0.7788], ["N", 0.0322, 0.3425, 0.8351], ["Ga", 0.6869, 0.1822, 0.9464], ["O", 0.3486, 0.5206, 0.6759], ["O", 0.807, 0.3079, 0.7404], ["O", 0.0262, 0.7333, 0.7233], ["O", 0.8334, 0.0051, 0.6774], ["Ga", 0.1723, 0.4788, 0.6895], ["O", 0.1202, 0.0536, 0.9146], ["Ga", 0.0779, 0.5305, 0.845], ["Al", 0.6596, 0.1688, 0.6489], ["O", 0.2526, 0.296, 0.7189], ["O", 0.8267, 0.9298, 0.914], ["Al", 0.8279, 0.9845, 0.9488], ["O", 0.0386, 0.6273, 0.9246], ["N", 0.5923, 0.6213, 0.9127], ["N", 0.3274, 0.8636, 0.7255], ["O", 0.7407, 0.3599, 0.9611], ["O", 0.246, 0.9916, 0.8241], ["Ga", 0.4979, 0.8486, 0.9439], ["Al", 0.6696, 0.6696, 0.6384], ["Al", 0.4969, 0.4247, 0.7968], ["N", 0.7334, 0.817, 0.8556], ["N", 0.2436, 0.1068, 0.7664], ["N", 0.6589, 0.833, 0.9604], ["O", 0.4393, 0.6716, 0.8508], ["Al", 0.8312, 0.0068, 0.6401], ["O", 0.3319, 0.298, 0.9276], ["O", 0.9874, 0.0077, 0.9628], ["Ga", 0.6109, 0.0421, 0.8831], ["Al", 0.5145, 0.6278, 0.6926], ["Al", 0.9381, 0.3386, 0.6467], ["O", 0.1429, 0.0231, 0.7186], ["O", 0.8302, 0.8278, 0.7177], ["O", 0.5691, 0.3187, 0.7826]]}, "definitions": "The barrier for holes is the channel's valence edge less the insulator's, and that for electrons is the insulator's conduction edge less the channel's. By our own rule, the glass's valence edge passes over one filled level for every 20 anions, which in oxides usually puts it 0.2 to 0.7 eV under the highest, and with nitrogen can put it further. Its conduction edge passes over up to as many empty levels that are spread over fewer than ten atoms.", "run_times": ["r²SCAN and HSE06 on the channel's crystal (4 atoms): 11 s on 16 vCPUs (Intel Xeon).", "melt, quench and vibrations of the glass with PET-MAD, 6 runs (127 atoms): 2,342 to 5,694 s each on 4 vCPUs (AMD EPYC).", "r²SCAN relaxation of the glass in the DFT code, 6 runs (127 atoms): 128 to 380 s each on 16 vCPUs (AMD EPYC, Intel Xeon).", "levels of the glass in the DFT code, once with HSE06 and twice with dielectric-dependent PBE0, 6 runs (127 atoms): 164 to 456 s each on 16 vCPUs (AMD EPYC, Intel Xeon).", "melt and quench of the insulator on the channel with PET-MAD, 10 runs (314 atoms): 1,234 to 1,702 s each on 16 vCPUs (AMD EPYC).", "r²SCAN relaxation of the stack in the DFT code, 10 runs (404 atoms): 405 to 1,304 s each on 16 vCPUs (Intel Xeon)."]}